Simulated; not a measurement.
{"formula": "YB2C", "space_group": "Pbam", "property": "relaxed structure and formation energy", "method": {"name": "r²SCAN", "program": "dft", "known_error": "On alloys and other crystals with few anions or none in our tests, it missed measured formation enthalpies by 0.05 eV per atom and volumes by 1.5% on average. Its competing phases and elements may have used any of our builds. Put on one zero, their energies agreed within 0.13 meV per atom in nine of ten, but about one magnetic run in fifty ended in another state."}, "notes": ["A learned potential took the relaxation's first steps, and DFT finished it. No distortion of lower symmetry was looked for, except any that an order of spins or orbitals brings, so the crystal may be unstable against one.", "The hull is built from a list of measured and predicted phases of these elements, in the same method. Most of those were relaxed by a learned potential and then loosely by DFT, which in a few left the potential's cell as it was.", "In our tests the cohesive energies of 22 transition metals missed by 0.4 eV per atom on average, and a compound carries its elements' errors in proportion.", "The states at the Fermi level are averaged over about 0.1 eV.", "A label such as B1 counts that element's sites, in the structure's order.", "The formation energy is relative to hcp Y (ferromagnetic in r²SCAN, unlike the real metal; the moments lower that metal by about 40 meV per Y atom), α-rhombohedral B and graphite."], "values": {"formation_energy_eV_per_atom": -0.612, "energy_above_hull_meV_per_atom": 0, "cohesive_energy_eV_per_atom": 6.64, "band_gap_eV": 0.0, "states_at_fermi_level_per_eV_per_atom": 0.2, "unenhanced_sommerfeld_coefficient_mJ_per_K2_per_mol_of_atoms": 0.48, "density_g_per_cm3": 4.73, "volume_Å3_per_atom": 10.76, "magnetic_order": "none", "dimensions_of_bonding": 3, "is_polar": false, "nearest_neighbours_Å": {"B–C": 1.6, "Y–C": 2.58}, "neighbours": {"Y": "4 C (2 at 2.58 and 2 at 2.61 Å), 10 B at 2.65 to 2.78 Å and 7 Y at 3.45 to 3.74 Å", "B1": "1 C at 1.60 Å, 2 B at 1.74 and 1.84 Å and 6 Y (2 at 2.76 and 4 at 2.78 Å)", "B2": "2 C at 1.62 and 1.64 Å, 2 B at 1.74 and 2.09 Å and 4 Y (2 at 2.65 and 2 at 2.66 Å)", "C": "3 B (1 at 1.60, 1 at 1.62 and 1 at 1.64 Å) and 4 Y (2 at 2.58 and 2 at 2.61 Å)"}, "lowest_mixture_of_other_formulas": [{"formula": "Y2B3C2", "space_group": "Cmmm", "share_of_atoms": 0.583, "formation_energy_eV_per_atom": -0.607, "structure_is_from": "the Materials Project"}, {"formula": "YB4", "space_group": "P4/mbm", "share_of_atoms": 0.208, "formation_energy_eV_per_atom": -0.66, "structure_is_from": "the Materials Project"}, {"formula": "YB2C2", "space_group": "P4/mbm", "share_of_atoms": 0.208, "formation_energy_eV_per_atom": -0.537, "structure_is_from": "the Materials Project"}], "energy_above_that_mixture_meV_per_atom": -8}, "structure": {"cell": {"a": 6.728, "b": 6.84, "c": 3.74}, "sites": [["Y", "4g", 0.1877, 0.1931, 0], ["B", "4h", 0.0971, 0.9056, 0.5], ["B", "4h", 0.152, 0.4672, 0.5], ["C", "4h", 0.0418, 0.6773, 0.5]], "relaxed_in": "r²SCAN", "before_relaxation": {"source": "a calculated one from the Materials Cloud three-dimensional crystals database, as copied in the data set Massive Atomic Diversity", "space_group": "Pbam", "cell": {"a": 6.694, "b": 6.819, "c": 3.681}, "sites": [["Y", "4g", 0.1876, 0.1925, 0], ["B", "4h", 0.0967, 0.9058, 0.5], ["B", "4h", 0.1516, 0.4671, 0.5], ["C", "4h", 0.0418, 0.678, 0.5]]}}, "notes_on_the_results": {"notes": ["Through its 4 C, Y shares edges with 4 Y, and corners with 4 Y (Y–C–Y 157°). That count leaves out B.", "Another structure of this formula, one from the Materials Project in space group P4_2/mbc, is level with the crystal, and has nearly the same volume.", "The relaxed crystal is itself among the listed phases, one built by analogy with a form of LuB₂C.", "No moments survive from a start with parallel spins.", "Its electrons could fill whole bands, but these overlap the next by at least 1.33 eV."]}, "run_times": {"relaxation_and_ground_state": ["r²SCAN single point, 2 runs (16 atoms): 10 s (54 k-points, spin-polarised) and 10 s (192 k-points, light settings) on 4 vCPUs (AMD EPYC).", "r²SCAN single point, 2 runs (16 atoms): 7 s (192 k-points, spin-polarised, light settings) and 8 s (504 k-points) on 16 vCPUs (AMD EPYC).", "r²SCAN relaxation, 2 runs (16 atoms): 8 s (224 k-points, 6 steps) and 12 s (504 k-points, 4 steps) on 16 vCPUs (AMD EPYC).", "r²SCAN single point with band energies (16 atoms, 270 k-points, bands at 238 k-points): 10 s on 16 vCPUs (AMD EPYC).", "Together these used 13 vCPU-minutes."]}}